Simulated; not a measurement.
{"formula": "C3H5KN2O5", "space_group": "Pnnm", "property": "band gap", "method": {"name": "HSE06, without phonons or spin–orbit coupling, but for the values that name the coupling", "program": "dft", "known_error": "In our tests on crystals other than halides to which it gave 4 to 6 eV, HSE06 missed 14 measured band gaps by 0.4 eV on average, nearly always too narrow, and 28 edges of absorption by as much, either way."}, "notes": ["Coordinates of k are in the reciprocal axes of the conventional cell."], "caution": "The crystal's structure or ground state is in some doubt; see the notes after the results.", "values": {"band_gap_eV": 4.8, "gap_type": "indirect", "valence_top_at": "zone-boundary point k = (0.5, 0.5, 0.5)", "conduction_bottom_at": "Γ", "least_direct_gap_eV": 4.88, "least_direct_gap_at": "zone-boundary point k = (0.5, 0.5, 0.5)", "band_gap_with_spin_orbit_eV": 4.8}, "structure": {"cell": {"a": 7.669, "b": 12.686, "c": 6.531}, "sites": [["K", "4e", 0, 0, 0.2439], ["C", "4g", 0.1692, 0.2474, 0], ["C", "4g", 0.3637, 0.8584, 0], ["C", "4g", 0.3712, 0.2514, 0], ["O", "4g", 0.0946, 0.3349, 0], ["O", "4g", 0.0991, 0.1584, 0], ["O", "4g", 0.2171, 0.5381, 0], ["O", "4g", 0.3048, 0.9493, 0], ["O", "4g", 0.4446, 0.3375, 0], ["N", "4g", 0.2629, 0.7731, 0], ["N", "4g", 0.4547, 0.1573, 0], ["H", "4g", 0.1111, 0.5799, 0], ["H", "4g", 0.1315, 0.785, 0], ["H", "4g", 0.1795, 0.4642, 0], ["H", "4g", 0.3165, 0.7001, 0], ["H", "4g", 0.3831, 0.0889, 0]], "relaxed_in": "r²SCAN+rVV10", "starting_structure": "a measured one from the Crystallography Open Database"}, "ground_state": {"method": "r²SCAN+rVV10", "program": "dft", "energy_above_hull_meV_per_atom": 56, "band_gap_eV": 3.49, "magnetic_order": "none"}, "notes_on_the_results": {"notes": ["Spin–orbit coupling doesn't change the gap in r²SCAN on this structure, and so is taken not to change HSE06's.", "The remaining notes are on the crystal's structure and ground state.", "Its volume ends 7% smaller than in the measured structure from which it began."]}, "run_times": {"this_property": ["HSE06 single point with band energies (64 atoms, 8 k-points, bands at 5 k-points): 28 s on 16 vCPUs (AMD EPYC).", "r²SCAN single point (64 atoms, 18 k-points): 22 s on 4 vCPUs (AMD EPYC).", "r²SCAN single point (64 atoms, 72 k-points): 16 s on 16 vCPUs (AMD EPYC).", "r²SCAN single point with band energies, 2 runs (64 atoms, 18 k-points): 12 s (bands at 16 k-points) and 20 s (bands at 43 k-points) on 16 vCPUs (AMD EPYC).", "r²SCAN+SOC single point with band energies (64 atoms, 18 k-points, with a search for the band edges over many further k-points): 41 s on 16 vCPUs (AMD EPYC).", "Together these used 33 vCPU-minutes.", "Of these, the runs added for a study of the band edges with spin–orbit coupling (methods run: r²SCAN, r²SCAN+SOC) used 25 vCPU-minutes.", "A calculation may also rest on runs that weren't added for it."]}}